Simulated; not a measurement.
{"material": "TiC on 3C-SiC(001)", "family": "contacts to silicon carbide", "design": {"semiconductor": "3C-SiC", "face": "(001)", "contact": "TiC"}, "name": "TiC on 3C-SiC(001)", "semiconductor": "3C-SiC", "semiconductor_face": "(001)", "contact": "TiC", "contact_structure": "rock salt", "contact_space_group": "Fm-3m", "spin": "none, so any magnetic order is left out", "terminating_element": null, "segregated_element": null, "method": "Periodic cells of alternating semiconductor and contact, each with two interfaces and its own orientation of the contact, which takes the strain. The learned potential PET-MAD chose each cell's endings and arrangement. Our DFT code then relaxed all but the semiconductor's middle in r²SCAN (PAW, 480 eV). A barrier joins r²SCAN's Fermi level to the bulk's HSE06 band edges through the electrostatic potential in that middle, with spin–orbit coupling in the valence edge. It and the interface energy are means of the cell's two interfaces. The interface energy is against the bulk semiconductor and the strained contact, whose strain energy is the learned potential's, at the chemical potentials given, which are in the middle of any range that is left free, and against the pure element for any added atoms. That with no reservoir has each cell at the potentials that favour it least, of those that the two crystals allow. A relaxation has settled once its forces are under 0.12 eV/Å and the next step promises under 0.03 eV, or once they are under 0.35 eV/Å and two steps have gained under 0.03 eV.", "check_against_measurements": {"summary": "This method failed its comparison with measurements on such contacts. Against 8 published barriers of cleanly laid or reacted contacts on bare 6H-SiC, it was 0.39 eV off (root mean square), and 0.18 eV too high on average. Seven more, on oxygen-covered 3C-SiC, were 0.71 eV too low. Over all 15, the difference between two contacts was 0.51 eV off, which is worse than the 0.41 eV of predicting none, and had the right sign in only 12 of 23 pairs that differ by 0.2 eV or more. Most compounds, and interface energies, are unchecked. The calculated gaps are 0.11 to 0.14 eV under the measured ones in Hara's thesis (Kyoto University). So these values are this method's, and aren't known to be a real contact's.", "properties": {}}, "notes": ["with one cell, the barrier is that of the arrangement found, and another search could give a different one", "every interface is clean and at 0 K; the search lets the outer 3 to 4 Å of each crystal mix, which for a reactive metal can take up most or all of the contact, as that may be only 11 Å thick", "the search is short and can miss the lowest arrangement, and the barriers have no image lowering or band bending", "the k-mesh is shifted to leave out the zone's centre, so states at a band's very edge aren't sampled; a negative barrier means that the Fermi level lies in the band, and its size is rough", "VASP supplied the band edges' small steps from the k-mesh to the true extrema, and the spin–orbit shift"], "caution": "Some of these results are doubtful; see the notes after them.", "electron_barrier_eV": -0.13, "hole_barrier_eV": 2.35, "hse06_band_gap_eV": 2.22, "interface_energy_J_per_m2": 1.71, "interface_energy_with_no_reservoir_J_per_m2": 2.01, "values_are": "means over the cells", "cells_without_a_result": 0, "barrier_standard_error_eV": 0.27, "barrier_standard_error_is": "from the 0.27 eV by which such a contact's cells usually scatter", "chemical_potentials_against_the_elements_eV": {"Si": -0.36, "C": -0.36, "Ti": -1.73}, "cells": [{"contact_face": "(100)", "contact_strains_percent": [0.6, 0.6], "area_angstrom2": 37.9, "formula": "C64Si40Ti28", "electron_barrier_eV": -0.13, "hole_barrier_eV": 2.35, "interface_energy_J_per_m2": 1.71, "k_mesh": [4, 4, 1], "largest_force_eV_per_angstrom": 0.097, "relaxation_settled": true, "thickest_mixed_layer_angstrom": 0.0, "contact_atoms": 56, "contact_atoms_over_3.6_angstrom_from_the_semiconductors": 40, "structure_from_the_learned_potential": {"lattice_angstrom": [[6.157, 0.0, 0.0], [0.0, 6.157, 0.0], [-1.535, 1.52, 36.414]], "species": ["Ti", "Ti", "Ti", "Ti", "C", "C", "C", "C", "Ti", "Ti", "Ti", "Ti", "C", "C", "C", "C", "Si", "Si", "Si", "Si", "C", "C", "C", "C", "Si", "Si", "Si", "Si", "C", "C", "C", "C", "Si", "Si", "Si", "Si", "C", "C", "C", "C", "Si", "Si", "Si", "Si", "C", "C", "C", "C", "Si", "Si", "Si", "Si", "C", "C", "C", "C", "Si", "Si", "Si", "Si", "C", "C", "C", "C", "Si", "Si", "Si", "Si", "C", "C", "C", "C", "Si", "Si", "Si", "Si", "C", "C", "C", "C", "Si", "Si", "Si", "Si", "C", "C", "C", "C", "Si", "Si", "Si", "Si", "C", "C", "C", "C", "Ti", "Ti", "Ti", "Ti", "C", "C", "C", "C", "Ti", "Ti", "Ti", "Ti", "C", "C", "C", "C", "Ti", "Ti", "Ti", "Ti", "C", "C", "C", "C", "Ti", "Ti", "Ti", "Ti", "C", "C", "C", "C", "Ti", "Ti", "Ti", "Ti"], "cartesian_positions_angstrom": [[4.611, 1.547, -14.469], [4.611, 4.626, -14.469], [1.548, 4.626, -14.468], [1.548, 1.548, -14.468], [0.001, 3.084, -14.412], [0.001, 0.006, -14.412], [3.08, 3.084, -14.385], [3.08, 0.005, -14.385], [0.001, 3.088, -12.434], [0.001, 0.009, -12.434], [3.08, 3.087, -12.373], [3.08, 0.008, -12.373], [1.556, 4.625, -12.148], [1.556, 1.546, -12.148], [4.601, 1.546, -12.148], [4.601, 4.625, -12.148], [1.214, 4.622, -10.317], [4.941, 1.544, -10.316], [4.941, 4.622, -10.316], [1.214, 1.544, -10.317], [4.617, 6.162, -9.266], [1.538, 3.083, -9.266], [1.538, 6.162, -9.267], [4.617, 3.083, -9.266], [3.078, 6.16, -8.195], [3.077, 3.082, -8.195], [-0.001, 0.005, -8.142], [6.156, 3.084, -8.142], [3.078, 1.542, -7.102], [3.078, 4.621, -7.101], [-0.0, 4.623, -7.07], [6.157, 1.544, -7.072], [1.546, 1.542, -5.988], [4.61, 4.62, -5.988], [1.547, 4.62, -5.987], [4.611, 1.542, -5.988], [1.542, 0.002, -4.905], [1.542, 3.08, -4.905], [4.615, 0.002, -4.905], [4.615, 3.08, -4.905], [3.079, 3.079, -3.81], [3.079, 0.0, -3.81], [6.157, 3.079, -3.81], [6.157, 0.0, -3.81], [3.079, 4.618, -2.721], [3.079, 1.539, -2.721], [6.157, 4.618, -2.721], [6.157, 1.539, -2.721], [4.618, 1.539, -1.633], [4.618, 4.618, -1.633], [1.539, 1.539, -1.633], [1.539, 4.618, -1.633], [4.618, 3.079, -0.544], [4.618, 0.0, -0.544], [1.539, 3.079, -0.544], [1.539, 0.0, -0.544], [0.0, 0.0, 0.544], [0.0, 3.079, 0.544], [3.079, 0.0, 0.544], [3.079, 3.079, 0.544], [0.0, 1.539, 1.633], [0.0, 4.618, 1.633], [3.079, 1.539, 1.633], [3.079, 4.618, 1.633], [1.539, 4.618, 2.721], [1.539, 1.539, 2.721], [4.618, 4.618, 2.721], [4.618, 1.539, 2.721], [1.539, 0.0, 3.81], [1.539, 3.079, 3.81], [4.618, 0.0, 3.81], [4.618, 3.079, 3.81], [3.079, 3.073, 4.894], [3.079, 0.002, 4.894], [6.158, 3.081, 4.894], [6.158, -0.006, 4.894], [6.158, 1.537, 5.979], [3.079, 4.616, 5.979], [6.157, 4.616, 6.005], [3.079, 1.538, 6.004], [1.561, 4.615, 7.073], [4.597, 4.615, 7.074], [4.639, 1.536, 7.072], [1.519, 1.536, 7.073], [1.539, 3.076, 8.17], [4.618, -0.002, 8.17], [4.617, 3.075, 8.17], [1.538, -0.003, 8.17], [3.078, 2.763, 9.219], [6.157, 3.381, 9.22], [6.157, 5.842, 9.22], [3.079, 0.302, 9.22], [0.003, 3.052, 11.052], [3.082, 6.13, 11.052], [3.081, 3.092, 11.054], [0.003, 0.013, 11.054], [4.636, 1.533, 11.308], [1.557, 4.611, 11.308], [1.529, 1.533, 11.31], [4.607, 4.611, 11.31], [4.619, 1.53, 13.301], [1.54, 4.609, 13.301], [1.545, 1.53, 13.301], [4.623, 4.609, 13.301], [3.082, 3.07, 13.375], [0.003, 6.149, 13.375], [0.003, 3.074, 13.376], [3.082, 6.152, 13.376], [0.004, 6.147, 15.481], [0.004, 3.068, 15.481], [3.082, 6.147, 15.481], [3.082, 3.069, 15.481], [1.543, 4.611, 15.512], [1.543, 1.532, 15.512], [4.622, 4.611, 15.511], [4.622, 1.532, 15.511], [4.622, 4.607, 17.658], [4.622, 1.528, 17.658], [1.543, 4.607, 17.66], [1.543, 1.528, 17.661], [0.004, 3.07, 17.659], [0.004, 6.149, 17.659], [3.083, 3.07, 17.659], [3.083, 6.149, 17.659], [3.082, 3.066, 19.838], [3.082, 6.145, 19.838], [0.006, 3.066, 19.838], [0.006, 6.145, 19.838], [4.623, 1.53, 19.807], [4.623, 4.609, 19.807], [1.544, 1.53, 19.808], [1.544, 4.609, 19.808]]}, "structure_relaxed_in_r2scan": {"lattice_angstrom": [[6.157, 0.0, 0.0], [0.0, 6.157, 0.0], [-1.536, 1.527, 36.438]], "species": ["Ti", "Ti", "Ti", "Ti", "C", "C", "C", "C", "Ti", "Ti", "Ti", "Ti", "C", "C", "C", "C", "Si", "Si", "Si", "Si", "C", "C", "C", "C", "Si", "Si", "Si", "Si", "C", "C", "C", "C", "Si", "Si", "Si", "Si", "C", "C", "C", "C", "Si", "Si", "Si", "Si", "C", "C", "C", "C", "Si", "Si", "Si", "Si", "C", "C", "C", "C", "Si", "Si", "Si", "Si", "C", "C", "C", "C", "Si", "Si", "Si", "Si", "C", "C", "C", "C", "Si", "Si", "Si", "Si", "C", "C", "C", "C", "Si", "Si", "Si", "Si", "C", "C", "C", "C", "Si", "Si", "Si", "Si", "C", "C", "C", "C", "Ti", "Ti", "Ti", "Ti", "C", "C", "C", "C", "Ti", "Ti", "Ti", "Ti", "C", "C", "C", "C", "Ti", "Ti", "Ti", "Ti", "C", "C", "C", "C", "Ti", "Ti", "Ti", "Ti", "C", "C", "C", "C", "Ti", "Ti", "Ti", "Ti"], "cartesian_positions_angstrom": [[4.595, 1.544, -14.52], [4.595, 4.622, -14.52], [1.563, 4.622, -14.519], [1.563, 1.544, -14.519], [0.0, 3.084, -14.428], [0.0, 0.005, -14.428], [3.079, 3.083, -14.421], [3.079, 0.004, -14.421], [0.0, 3.083, -12.474], [0.0, 0.004, -12.474], [3.078, 3.083, -12.394], [3.079, 0.004, -12.394], [1.559, 4.622, -12.152], [1.559, 1.544, -12.152], [4.599, 1.544, -12.152], [4.599, 4.622, -12.152], [1.209, 4.62, -10.317], [4.948, 1.541, -10.317], [4.948, 4.62, -10.317], [1.209, 1.541, -10.317], [4.606, 6.159, -9.266], [1.551, 3.08, -9.265], [1.551, 6.159, -9.265], [4.606, 3.08, -9.265], [3.079, 6.159, -8.194], [3.079, 3.08, -8.194], [0.0, 0.002, -8.153], [6.157, 3.08, -8.153], [3.078, 1.541, -7.09], [3.078, 4.619, -7.091], [0.0, 4.619, -7.07], [6.157, 1.541, -7.07], [1.547, 1.541, -5.991], [4.61, 4.619, -5.991], [1.547, 4.619, -5.991], [4.61, 1.54, -5.991], [1.541, 0.001, -4.898], [1.541, 3.08, -4.898], [4.616, 0.001, -4.898], [4.616, 3.08, -4.898], [3.079, 3.079, -3.81], [3.079, 0.0, -3.81], [6.157, 3.079, -3.81], [6.157, 0.0, -3.81], [3.079, 4.618, -2.721], [3.079, 1.539, -2.721], [6.157, 4.618, -2.721], [6.157, 1.539, -2.721], [4.618, 1.539, -1.633], [4.618, 4.618, -1.633], [1.539, 1.539, -1.633], [1.539, 4.618, -1.633], [4.618, 3.079, -0.544], [4.618, 0.0, -0.544], [1.539, 3.079, -0.544], [1.539, 0.0, -0.544], [0.0, 0.0, 0.544], [0.0, 3.079, 0.544], [3.079, 0.0, 0.544], [3.079, 3.079, 0.544], [0.0, 1.539, 1.633], [0.0, 4.618, 1.633], [3.079, 1.539, 1.633], [3.079, 4.618, 1.633], [1.539, 4.618, 2.721], [1.539, 1.539, 2.721], [4.618, 4.618, 2.721], [4.618, 1.539, 2.721], [1.539, 0.0, 3.81], [1.539, 3.079, 3.81], [4.618, 0.0, 3.81], [4.618, 3.079, 3.81], [3.079, 3.074, 4.901], [3.079, 0.004, 4.901], [6.157, 3.082, 4.901], [6.157, -0.005, 4.901], [6.157, 1.539, 5.98], [3.079, 4.617, 5.98], [6.158, 4.617, 6.001], [3.079, 1.538, 6.001], [1.56, 4.616, 7.085], [4.598, 4.616, 7.085], [4.638, 1.538, 7.085], [1.52, 1.538, 7.085], [1.54, 3.077, 8.172], [4.619, -0.002, 8.172], [4.618, 3.077, 8.172], [1.54, -0.002, 8.172], [3.079, 2.758, 9.215], [6.158, 3.393, 9.215], [6.158, 5.836, 9.215], [3.079, 0.314, 9.215], [0.003, 3.052, 11.051], [3.081, 6.13, 11.051], [3.08, 3.095, 11.052], [0.003, 0.016, 11.052], [4.63, 1.534, 11.343], [1.552, 4.612, 11.344], [1.532, 1.534, 11.344], [4.611, 4.612, 11.343], [4.622, 1.533, 13.33], [1.544, 4.612, 13.328], [1.541, 1.533, 13.328], [4.619, 4.612, 13.33], [3.082, 3.072, 13.426], [0.002, 6.151, 13.426], [0.002, 3.072, 13.426], [3.082, 6.15, 13.426], [0.004, 6.149, 15.502], [0.004, 3.073, 15.502], [3.081, 6.152, 15.502], [3.081, 3.07, 15.502], [1.542, 4.61, 15.549], [1.542, 1.532, 15.549], [4.621, 4.61, 15.545], [4.621, 1.532, 15.545], [4.622, 4.611, 17.669], [4.622, 1.532, 17.669], [1.543, 4.61, 17.67], [1.544, 1.532, 17.67], [0.01, 3.07, 17.669], [0.01, 6.149, 17.669], [3.076, 3.071, 17.669], [3.076, 6.148, 17.669], [3.088, 3.07, 19.838], [3.088, 6.15, 19.838], [-0.002, 3.071, 19.838], [-0.002, 6.149, 19.838], [4.621, 1.531, 19.773], [4.622, 4.609, 19.773], [1.543, 1.531, 19.809], [1.543, 4.609, 19.809]]}}], "notes_on_the_results": {"notes": ["at electron barriers under 0.02 eV the Fermi level is inside r²SCAN's own conduction band, whose electrons may hold the barrier up", "the search could add or remove atoms at the chemical potentials given, as if from a reservoir, and the interface energy includes what that gained; had the two crystals been their only source, with pure elements left over, the same cells would give 2.01 J/m², or less if those elements reacted in turn"]}, "run_times": ["structure search with the learned potential PET-MAD, 2 runs (132 to 165 atoms): 478 to 527 s each on 16 vCPUs (Intel Xeon).", "r²SCAN relaxation in our DFT code (132 atoms): 61 s on 16 vCPUs (AMD EPYC).", "r²SCAN single point in our DFT code (132 atoms): 212 s on 16 vCPUs (AMD EPYC)."]}